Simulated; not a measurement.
{"formula": "Sr2Au6Al", "space_group": "Fm-3m", "property": "electric field gradients and quadrupole couplings", "method": {"name": "r²SCAN", "program": "dft", "known_error": "These runs use's own PAW data, which differ from the ground state's."}, "notes": ["The gradients are for atoms at rest. Vzz is the tensor's principal value of largest size. A coupling is the size of eQVzz/h, for the isotope's tabulated quadrupole moment Q (Stone, IAEA, INDC(NDS)-0833, 2021).", "Spin–orbit coupling is left out, which can move the gradients at and beside Au. In our tests it moved some heavy elements' by next to nothing, and Bi's in Bi₂Se₃ by over half."], "values": {"sites": {"Sr": {"Vzz_1e21_V_per_m2": 0.0}, "Au": {"Vzz_1e21_V_per_m2": -14.2, "asymmetry": 0.0, "Vzz_axis": "along ⟨100⟩ (towards a neighbouring Al)", "isotope": "197Au", "quadrupole_coupling_size_MHz": 188, "highest_NQR_line_MHz": 94.0}, "Al": {"Vzz_1e21_V_per_m2": 0.0}}}, "structure": {"cell": {"a": 9.286}, "sites": [["Sr", "8c", 0.25, 0.25, 0.25], ["Au", "24e", 0.2759, 0, 0], ["Al", "4a", 0, 0, 0]], "relaxed_in": "r²SCAN", "starting_structure": "a calculated one from the Alexandria database"}, "ground_state": {"method": "r²SCAN", "program": "dft", "energy_above_hull_meV_per_atom": 20, "magnetic_order": "none"}, "notes_on_the_results": {"notes": ["Among the atoms of Au, Vzz lies along 3 different directions.", "By Löwdin's projections in the DFT code, Au's d orbitals hold 9.72 electrons, and dxy + dx²−y² − (dxz + dyz)/2 − dz² is +0.04, with z along the axis of Vzz. These counts move charge from anions to cations, so they compare only between sites with like neighbours, and to about 0.03 electron. A positive imbalance makes Vzz more positive, but uneven p orbitals, which aren't counted, often outweigh it.", "The gradient at Au is less sure than the known error says. Those of linear gold(I) were 11 to 38% too small, and those of square-planar gold(III) up to 1.9 mm/s off, most of all where the measured one is near zero."]}, "run_times": {"this_property": ["r²SCAN single point with electric field gradients (9 atoms, 2,000 k-points): 46 s on 4 vCPUs (Intel Xeon).", "r²SCAN single point with electric field gradients on a coarser k-mesh as a check (9 atoms, 1,024 k-points): 21 s on 4 vCPUs (Intel Xeon).", "r²SCAN single point (9 atoms, 432 k-points): 10 s on 4 vCPUs (AMD EPYC).", "Together these used 5.1 vCPU-minutes."]}}